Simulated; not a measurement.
{"film": "amorphous In–Ga–Zn oxide (In:Ga:Zn = 2:1:3)", "defect": "an oxygen vacancy", "method": "Plane-wave PAW DFT in VASP 6.6.1, with the potentials In_d, Ga_d_GW, Zn, O and H, at 450 eV, in a periodic amorphous cell of about 72 metal atoms, made self-consistent at the one k-point (¼, ¼, ¼). Each run begins with a rough one in PBEsol, which in a charged cell gives a BRMIX warning, as it starts from neutral atoms. Every run is a single point at a structure that r²SCAN relaxed in our DFT code, in a cell that a learned potential had quenched. A defect's structure is a minimum from a search about one site. It needn't be the lowest there, nor its charge the stable one. The cell has one defect for about 100 O, and a uniform background cancels any charge. Its O are matched to the perfect film's by the least movement, which also names any vacant site, and a distance from the defect is from the nearest of that site and its H. r²SCAN and LAK are meta-GGAs, and HSE06 is a screened hybrid. A shift is a core electron's binding energy, as XPS sees it, less its element's mean in the perfect cell. An initial-state shift has no hole, and is that of the depth of r²SCAN's 1s level, for the metals too. A shift with the hole comes from the cost in total energy of taking an electron from one atom's O 1s, In 3d, Ga 2p or Zn 2p shell and out of the cell, while the valence electrons relax, without spin, and the atoms and the other core electrons are held. That cost less the 1s level's depth is set against its mean over eight O, or two atoms of that metal, drawn at random from the perfect cell, and the difference is added to the initial-state shift. A defect's cell is aligned with the perfect one on the levels of the half of the atoms that lie furthest from the defect. The atoms described are any hydroxyl's O, the nearest metal to any H on metal and, where electrons are trapped, the nearby metal or pair of metals whose spheres gain most s electrons in r²SCAN. Beside an H, those must also match the metals that hold the electrons in our DFT code. If that leaves no O or no metal, the most changed one is added, which is that within 4 Å whose 1s level the defect moves most, up or down. In, Ga and Zn count as bonded to O within 2.65, 2.35 and 2.5 Å, and to H within 2.45, 2.2 and 2.25, and H to O within 1.3.", "film's_making": "The film is modelled by 7 cubic, periodic and stoichiometric cells of 162 atoms, with no surface and no hydrogen of their own. A learned potential cooled each from a melt, at 10 K/ps from 1,900 to 700 K, at no pressure. 3 more of this film's cells were dropped for beginning to crystallise. r²SCAN relaxed the cells to zero pressure, though a cube keeps a shear stress of about 1 GPa, and aged them: it put a vacancy (neutral, and +2) or a proton at each O, or a hydride beside each metal atom, relaxed, undid that and relaxed again, and kept any form that was over 0.04 eV lower with no O–O or metal–metal bond. A wider search can still find lower ones. A sputtered or ALD film isn't made so, and its structure may differ.", "known_errors": "An initial-state shift can have the wrong sign beside a defect: in our first 450 or so defects, r²SCAN's hole added 0.4 to 1.0 eV at a hydroxyl, and took 0.3 to 1.0 eV from a metal with trapped electrons, 0.2 ± 0.1 from a hydride's metal and 0.1 ± 0.2 from an O beside a vacancy. Beside a charged defect that was alone, with no free carriers, the shifts would be roughly 0.2 eV higher for each positive charge and lower for each negative one, which can be 100% of them, and that isn't added. The few drawn atoms leave the zero of the shifts with a hole unsure by about 0.04 eV, or 8% of a shift of 0.5 eV. In five defects' cells, a cutoff of 600 eV or four k-points moved r²SCAN's shifts by at most 0.01 eV, or 2% of their mean size. Between gases, such shifts were within about 5% of those of PySCF with all electrons, though each metal had only two or three gases. No larger cell was tried, and no second code has repeated a film.", "lab_check": "Against hydroxyls' measured O 1s shifts in eight crystalline hydroxides and oxyhydroxides, r²SCAN's were 14% (0.16 eV) off on average, mostly too small, which passes our bar of 25%. LAK's and HSE06's were 12% off. In amorphous InGaZnO₄, ZnGa₂O₄ and ZnAl₂O₄, seven separations of O 1s from a metal's line, less the same in that metal's own oxide, were 92% (0.23 eV) off in r²SCAN, which misses that bar, though the sources themselves scatter by 0.1 to 0.3 eV. The shifts of metal–metal bonds in GaSe and InSe had the right sign and were 33% too small, but are too few for a test. No shift at a vacancy or a hydride was checked.", "series": "XPS shifts: oxygen vacancies in amorphous In–Ga–Zn oxide (In:Ga:Zn = 2:1:3)", "cell": {"name": "cell 4, site 155", "atoms_with_no_defect": "In24 Ga12 Zn36 O90", "side_Å": 12.63, "film's_density_g/cm³": 6.06}, "charge": "0", "metals_about_the_vacant_site_in_the_perfect_film": "In2Zn", "atoms_within_4_Å_of_the_defect_or_described_below,_by_their_numbers_in_this_cell,_xyz_in_Å": "the vacant site: 0.00 0.00 0.00; In 19: -0.42 -0.19 1.97; Zn 40: -1.43 1.42 -1.11; In 1: 2.10 -0.65 -1.31; Zn 67: 1.04 2.32 0.69; O 121: 2.53 1.04 0.02; O 104: 0.06 2.60 -0.99; O 98: -1.43 -2.55 -0.44; In 11: -2.81 -0.95 -0.17; O 159: -2.75 1.08 0.37; O 139: 0.60 -1.91 -2.25; Zn 48: -0.39 -0.36 -2.98; O 97: 1.27 0.71 -2.69; O 96: -2.14 -0.12 -2.24; O 125: -0.05 2.12 2.33; O 72: 1.79 -0.62 2.70; O 116: 2.92 -1.61 0.40; Ga 24: 3.06 -0.07 1.44; O 82: -0.30 -2.58 2.32; Ga 34: 0.05 -3.38 -1.24; Ga 25: 1.13 2.64 -2.57; O 140: -2.10 -0.01 3.26; In 7: 1.83 -2.87 1.96", "about_this_form": ["In r²SCAN this form's highest filled level lies over the conduction edge or within 0.3 eV of it, so in a larger cell the band may take its electrons."], "atoms": [{"line": "O 1s of atom 104", "is": "the most changed O within 4 Å", "neighbours_(and_how_many_O_each_metal_has)": "Zn at 1.91 Å (4 O), Ga at 1.91 Å (4 O), Zn at 1.96 Å (4 O), In at 2.26 Å (6 O)", "from_the_defect_Å": 2.78, "in_the_perfect_film": "Ga at 1.89 Å (4 O), Zn at 1.95 Å (5 O), Zn at 1.96 Å (4 O), In at 2.18 Å (6 O)", "moved_from_there_Å": 0.16, "initial-state_shift_in_r²SCAN_eV": 0.55, "of_which_the_change_from_the_perfect_film_eV": 0.34, "shift_with_the_hole_eV": {"r²SCAN": 0.62, "LAK": 0.59, "HSE06": 0.6}}, {"line": "In 3d of atom 19", "is": "a metal with a share of the trapped electrons", "neighbours": "O at 2.13, 2.36, 2.37 and 2.41 Å; nearest metal Zn at 3.17 Å", "from_the_defect_Å": 2.02, "in_the_perfect_film": "O at 2.06, 2.10, 2.19, 2.28 and 2.30 Å; nearest metal Zn at 3.19 Å", "moved_from_there_Å": 0.17, "s_electrons_gained_in_r²SCAN": 0.19, "initial-state_shift_in_r²SCAN_eV": 0.32, "of_which_the_change_from_the_perfect_film_eV": 0.13, "shift_with_the_hole_eV": {"r²SCAN": -0.71, "LAK": -0.68, "HSE06": -0.84}}], "other_atoms_within_4_Å": {"columns": "the atom (and its neighbours), its distance from the defect in Å, its initial-state shift in r²SCAN, and the change in that from the perfect film, in eV", "rows": ["Zn 40 (4 O, was 5 O) 2.31 0.89 0.48", "In 1 (5 O, was 6 O) 2.56 0.49 0.32", "Zn 67 (4 O) 2.63 0.05 0.25", "O 121 (InGaZn2) 2.73 0.71 0.22", "O 98 (In2Ga) 2.96 -0.26 0.12", "In 11 (5 O) 2.97 0.21 0.10", "O 159 (In2Zn2) 2.98 0.47 0.12", "O 139 (In2GaZn) 3.01 0.63 0.20", "Zn 48 (4 O) 3.03 0.32 0.06", "O 97 (In2GaZn) 3.06 0.01 -0.04", "O 96 (InZn4) 3.10 1.01 0.24", "O 125 (In3Zn) 3.15 0.14 0.00", "O 72 (In3Ga) 3.30 0.27 -0.04", "O 116 (In2GaZn) 3.36 0.22 0.21", "Ga 24 (4 O) 3.38 0.30 0.04", "O 82 (In3Ga) 3.48 -0.03 -0.18", "Ga 34 (5 O) 3.60 0.08 0.01", "Ga 25 (4 O) 3.85 -0.06 -0.10", "O 140 (InZn2) 3.88 -0.49 -0.05", "In 7 (6 O) 3.93 0.16 -0.03"]}, "initial-state_shifts_in_r²SCAN_of_the_cell's_89_O": {"mean_change_from_the_perfect_film_of_the_12_within_4_Å_eV": 0.1, "greatest_eV": {"here": 1.01, "at_the_same_sites_in_the_perfect_film": 0.77}, "number_over_+0.8_eV": {"here": 2, "at_the_same_sites_in_the_perfect_film": 0}}, "mean_seconds_for_one_hole_on_16_vCPUs,_with_the_last_two_starting_from_r²SCAN's_orbitals": {"the start in PBEsol": 214, "r²SCAN": 365, "LAK": 448, "HSE06": 2310}, "run_times": ["r²SCAN ground state, with core levels and field gradients, in VASP, 2 runs (161 to 162 atoms): 672 to 693 s each on 16 vCPUs (AMD EPYC, Intel Xeon).", "single points with a core hole in r²SCAN, then LAK, then HSE06, in VASP, 2 runs (161 atoms): 3,218 to 3,461 s each on 16 vCPUs (AMD EPYC).", "LAK ground state, with core levels and field gradients, in VASP (161 atoms): 638 s on 16 vCPUs (AMD EPYC).", "HSE06 ground state, with core levels and field gradients, in VASP (161 atoms): 2,566 s on 16 vCPUs (AMD EPYC)."]}